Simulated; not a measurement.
{"formula": "LiYF4", "space_group": "I4_1/a", "property": "a first look at the phonon spectrum and its stability", "method": {"name": "harmonic phonons in a learned potential, starting from the crystal as relaxed in r²SCAN", "program": "the learned potential PET-MAD", "settings": {"potential": "PET-MAD"}, "run_in": "PET-MAD", "by_quantity": ["standard entropy: PET-MAD, harmonic, on a structure that the potential relaxed and DFT didn't, at 298 K", "heat capacity: PET-MAD, harmonic, at constant volume, on a structure that the potential relaxed and DFT didn't, at 298 K", "highest phonon at Γ without LO–TO splitting: PET-MAD, harmonic, on a structure that the potential relaxed and DFT didn't"], "in_general": "The potential, and not DFT, relaxes the crystal. Force constants come from moving each atom in a supercell. A potential has no electric fields or spins, so the LO–TO splitting is missing. In PET-MAD, 14 of 217 non-magnetic crystals known at room temperature have imaginary modes, and nine in ten of the stable ones' entropies lie within 8% of measured ones (CRC Handbook; Robie and Hemingway, 1995). The potential gives the forces, and no DFT is run. Our own scripts relax the crystal, and find the force constants and frequencies at the calculated wavevectors. phonopy interpolates, and the scripts sum over its modes."}, "notes": ["Harmonic phonons in the learned potential PET-MAD, which learned r²SCAN, from moving each atom in a supercell at least 10 Å across. The potential itself relaxed the crystal, to 11.90 Å³ per atom, and every value here is for that structure, which DFT didn't relax. The potential has no electric fields, so a polar insulator's LO–TO splitting is missing, and the top of its spectrum may be too low.", "Dispersion: every mode's frequency in cm⁻¹ along three lines from Γ, in the reciprocal axes of the conventional cell, up to the wave that doubles the primitive cell. A point with * is interpolated."], "values": {"has_no_imaginary_phonon_by_a_learned_potential": true, "lowest_optical_phonon_at_Γ_(negative_if_imaginary)_by_a_learned_potential_in_cm⁻¹": 139, "highest_phonon_at_Γ_without_the_LO_shift_by_a_learned_potential_in_cm⁻¹": 475, "lowest_phonon_among_the_waves_that_double_the_cell_(negative_if_imaginary)_by_a_learned_potential_in_cm⁻¹": 64, "most_imaginary_phonon_(negative_or_0_if_there_is_none)_by_a_learned_potential_in_cm⁻¹": 0, "top_of_the_phonon_spectrum_by_a_learned_potential_in_cm⁻¹": 564, "mean_phonon_frequency_by_a_learned_potential_in_cm⁻¹": 291, "ratio_of_the_lowest_phonon_gap's_upper_edge_to_its_lower_(1_if_there_is_no_gap)_by_a_learned_potential": 1.03, "zero-point_energy_by_a_learned_potential_in_meV_per_atom": 54.1, "vibrational_entropy_at_298_K_by_a_learned_potential_in_J/(K·mol_of_atoms)": 21.6, "harmonic_heat_capacity_at_298_K_by_a_learned_potential_in_J/(K·mol_of_atoms)": 20.8}, "structure": {"origin_choice": 2, "cell": {"a": 5.158, "c": 10.728}, "sites": [["Li", "4a", 0, 0.25, 0.125], ["Y", "4b", 0, 0.25, 0.625], ["F", "16f", 0.1636, 0.0306, 0.7941]], "relaxed_in": "r²SCAN", "starting_structure": "a measured one from the Crystallography Open Database"}, "notes_on_the_results": {"notes": ["Stability: no mode is imaginary at the wavevectors that were calculated, and the interpolation finds none between them, though it can miss a weak instability to a uniform strain.", "At Γ the optical modes are at 139 (×2), 151 (×2), 151, 175, 200, 200 (×2), 239, 243, 250, 263, 293 (×2), 323 (×2), 327 (×2), 328, 357, 359, 369, 371 (×2), 376, 427, 429, 450, 452 (×2) and 475 (×2) cm⁻¹. The whole spectrum's top is 564 cm⁻¹.", "On the zone's boundary, where a wave doubles the cell, the lowest mode at each point is 64 cm⁻¹ at q = (1/2, 0, 1/2), 74 cm⁻¹ at q = (0, 0, 1) and 85 cm⁻¹ at q = (1/2, 1/2, 0). The softest has 49% of its kinetic energy on F and 47% on Y, and moves the atoms mostly perpendicular to c. F moves furthest. Here q is in the reciprocal axes of the conventional cell.", "Branches, with each element's share of their kinetic energy: 14 from 0 to 243 cm⁻¹ (65% F, 31% Y); 22 from 250 to 564 cm⁻¹ (68% F, 25% Li). The gap between them is 7 cm⁻¹ wide, and the frequency of its upper edge is 1.03 times that of its lower edge.", "The mean frequency is 291 cm⁻¹. By element it is 398 for Li, 200 for Y and 287 for F. At 298 K the root-mean-square displacement along one axis, averaged over all directions, is 0.113 Å for Li, 0.075 Å for Y and 0.105 Å for F.", "The zero-point energy is 54.1 meV per atom, and the vibrational free energy, with it, is 24 meV per atom at 298 K, −70 at 600 K and −253 at 1000 K. At 298 K the entropy is 21.6 and the heat capacity at constant volume 20.8 J/(K·mol of atoms), which is 84% of 3R. These leave out anharmonicity, thermal expansion and any part of the electrons or spins.", "Along (ζ, 0, 0), ζ = 0: 0 (×3), 139 (×2), 151 (×2), 151, 175, 200, 200 (×2), 239, 243, 250, 263, 293 (×2), 323 (×2), 327 (×2), 328, 357, 359, 369, 371 (×2), 376, 427, 429, 450, 452 (×2), 475 (×2); ζ = 1/2*: 67, 79, 115, 125, 126, 144, 171, 178, 189, 189, 204, 223, 230, 231, 263, 263, 293, 294, 304, 317, 330, 336, 346, 353, 353, 358, 359, 386, 393, 422, 428, 447, 460, 465, 506, 559; ζ = 1: 74 (×2), 101 (×2), 142 (×2), 171 (×2), 182 (×2), 189 (×2), 242 (×2), 258 (×2), 283 (×2), 318 (×2), 321 (×2), 350 (×2), 372 (×2), 377 (×2), 423 (×2), 455 (×2), 479 (×2), 508 (×2).", "Along (ζ, ζ, 0), ζ = 0: as above; ζ = 1/4*: 60, 72, 95, 136, 146, 147, 152, 163, 191, 192, 196, 214, 214, 225, 267, 270, 294, 294, 312, 319, 324, 333, 340, 355, 355, 361, 369, 389, 400, 414, 424, 441, 472, 476, 485, 506; ζ = 1/2: 85 (×2), 116 (×2), 140 (×2), 162 (×2), 183 (×2), 212 (×2), 221 (×2), 267 (×2), 303 (×2), 312 (×2), 323 (×2), 359 (×2), 371 (×2), 382 (×2), 401 (×2), 423 (×2), 480 (×2), 511 (×2).", "Along (0, 0, ζ), ζ = 0: as above; ζ = 1/2*: 51 (×2), 105, 110 (×2), 164, 167 (×2), 177, 178 (×2), 225, 227, 240, 259, 279, 289, 290 (×2), 317 (×2), 344 (×2), 347, 368, 370 (×2), 400, 404, 415, 434, 454 (×2), 477 (×2), 501; ζ = 1: 74 (×2), 101 (×2), 142 (×2), 171 (×2), 182 (×2), 189 (×2), 242 (×2), 258 (×2), 283 (×2), 318 (×2), 321 (×2), 350 (×2), 372 (×2), 377 (×2), 423 (×2), 455 (×2), 479 (×2), 508 (×2)."]}, "run_times": {"this_calculation": ["The learned potential PET-MAD, relaxation, and finite-displacement phonons in a supercell (96 atoms, 72 displacements): 46 s on 4 vCPUs (AMD EPYC).", "phonopy, phonon spectrum and thermal properties from given force constants (12 atoms): 3 s on 4 vCPUs (Intel Xeon).", "phonopy, phonon dispersion from given force constants (12 atoms): 1 s on 4 vCPUs (Intel Xeon).", "Together these used 3.3 vCPU-minutes."]}}